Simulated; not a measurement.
{"formula": "MgTi2O5", "space_group": "Cmcm", "property": "relaxed structure and ground state", "method": {"name": "r²SCAN", "program": "VASP 6.6.1", "in_general": "The crystal is relaxed with density functional theory in VASP, a plane-wave PAW code, using r²SCAN, a meta-GGA functional, with spin. DFT starts from a learned potential's guess (PET-MAD or PET-OMat) where that lies near the starting structure, and from the starting structure too where the guess goes far. A few collinear magnetic orders are tried wherever a moment survives, and the relaxation keeps the starting symmetry unless such an order lowers it. All this is at 0 K, for perfectly ordered crystals, without zero-point energy, spin–orbit coupling, a Hubbard U or long-range dispersion forces. VASP gives the energies, forces and stresses, and our own optimiser moves the atoms and the cell, with the stress corrected for the finite cutoff.", "caveats": ["Real samples have Mg and Ti partly exchanged. This is the fully ordered structure."]}, "values": {"volume_Å3_per_atom": 11.32, "density_g_per_cm3": 3.67, "formation_energy_eV_per_atom": -3.294, "cohesive_energy_eV_per_atom": 6.43, "band_gap_eV": 3.26, "least_direct_gap_eV": 3.31, "magnetic_order": "none"}, "structure": {"cell": {"a": 3.728, "b": 9.715, "c": 10.005}, "sites": [["Mg", "4c", 0, 0.1962, 0.25], ["Ti", "8f", 0, 0.1328, 0.5672], ["O", "4c", 0, 0.7829, 0.25], ["O", "8f", 0, 0.0464, 0.1131], ["O", "8f", 0, 0.3137, 0.0625]], "relaxed_in": "r²SCAN", "starting_structure": "a calculated one from the Materials Project", "before_relaxation": {"space_group": "Cmcm", "cell": {"a": 3.741, "b": 9.735, "c": 10.001}, "sites": [["Mg", "4c", 0, 0.1964, 0.25], ["Ti", "8f", 0, 0.1333, 0.5667], ["O", "4c", 0, 0.7832, 0.25], ["O", "8f", 0, 0.0469, 0.1132], ["O", "8f", 0, 0.3134, 0.0621]]}}, "notes_on_the_results": {"notes": ["Relaxed MgTi₂O₅: space group Cmcm, 16 atoms in the primitive cell, 11.32 Å³ per atom, 3.67 g/cm³", "Neighbours: Mg has 6 O (2 at 2.00, 2 at 2.05 and 2 at 2.20 Å). Ti has 6 O at 1.80 to 2.18 Å [TiO₆ octahedron, uneven bonds, angles 77 to 105°]. O1 has 2 Ti at 2.00 Å and 2 Mg at 2.05 Å. O2 has 2 Ti at 1.80 and 1.99 Å and 1 Mg at 2.00 Å. O3 has 3 Ti (2 at 1.94 and 1 at 2.18 Å, the nearest two 149° apart) and 1 Mg at 2.20 Å. The shortest Ti–Ti distance is 2.91 Å, Mg–Ti 3.10 Å and Mg–Mg 3.73 Å.", "Formation energy: −3.294 eV per atom, from hcp Mg (space group P6_3/mmc), ω-Ti (space group P6/mmm, lower in r²SCAN than its usual form) and O₂ molecules.", "Cohesive energy: 6.43 eV per atom, from free atoms. The elements' own are Mg 1.71, Ti 4.67, O 2.81.", "Magnetism: no moments survive from a start with parallel spins.", "Band gap (r²SCAN): 3.26 eV, indirect, from Γ to the zone-boundary point k = (0, 1, 0). The least direct gap is 3.31 eV, at Γ. Here k is in the reciprocal axes of the conventional cell."]}, "run_times": {"this_calculation": ["VASP, r²SCAN single point, 2 runs (16 atoms): 4.1 min (108 k-points) and 4.8 min (24 k-points, spin-polarised, light settings) on 4 vCPUs.", "The learned potential PET-OMat, finite-difference Hessian to precondition DFT's relaxation (16 atoms): 10 s on 4 vCPUs (AMD EPYC).", "VASP, r²SCAN relaxation (16 atoms, 24 k-points, 2 steps): 3.5 min on 4 vCPUs (Intel Xeon).", "VASP, r²SCAN single point with band energies (16 atoms, 48 k-points, bands at 93 k-points): 12 min on 4 vCPUs (Intel Xeon).", "Together these used 99 vCPU-minutes."]}}